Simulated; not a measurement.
{"series": "Wet etching by H₂SO₅, as an oxidant, with 3 further water molecules: Si–GeH₃, with H or OH on the centre", "what_changes": "the number of OH groups on the centre", "about": "These values are gathered from the members' own records, and the series may have further members that aren't given here. A pair of members is compared in the methods that have both. The methods disagree on it if two put it in opposite orders, each by more than any stated margin, and it's otherwise too close to tell if one is within that margin. Signs are counted likewise. A percentage is null where the mean size is within the margin. Agreement between methods doesn't show that they're right.", "quantities": [{"quantity": "the free-energy barrier at 25 °C, in kJ/mol, as the largest rise from the separate reactants, their complex or an intermediate", "methods_and_checks": ["Each cluster is a free molecule, whose name gives the bond that breaks after a dash, or as atoms 1 and 2 of its SMILES, and one step's rate isn't a film's etch rate. The functionals' values are def2-TZVPD single points by PySCF 2.15.1, in SMD water unless another continuum is named, on B3LYP-D4's structures, which a learned potential proposed, and with B3LYP-D4's vibrations. Any CCSD(T) is Psi4 1.11's DLPNO, with MP2's correction to the basis limit and ωB97M-V's solvation. The separate reactants are the cluster alone, and the etchant with its waters, each at 1 mol/L but for water, which is pure. Every method's barrier is along the path whose top is the lowest found by ωB97M-V, though it may start from a minimum beside that path, and every method's highest free energy is on that same path, which needn't be the lowest by the other methods. These calculations missed their check against measurements. ωB97M-V's barriers are 13 kJ/mol (17%) off on average for molecules in water, and order 49 of 53 clearly different pairs rightly, but its differences are about as far off as the measured ones are large. Against films' etch rates it's 27 kJ/mol (30%) off for Si, Ge and their compounds, and 44 (54%) too low for metals' oxides. It orders only 24 of 35 clear pairs of films rightly, and wrongly makes nitride faster than silica in dilute HF, and Ge slower than Si in H₂O₂.", "In our oxidations by peroxides, ωB97M-V is on average 14 kJ/mol (about 12% of the barrier) above CCSD(T) at 100 highest saddles whose O–O is over 1.7 Å, by up to 49, but on average level with it at 292 shorter ones. So a barrier with a long O–O is probably too high, and its choice between two mechanisms with unlike O–O lengths is unreliable.", "The products' complex is the lowest oxidised form that was found, which may lie further steps beyond the last saddle.", "The etchant's parts start together, and the cost of bringing them together from a dilute bath is left out."], "members": [{"member": "SiH₃–GeH₃", "note": "Oxidation in one step. Its zero leaves out the coming together of HSO₅⁻ and H₃O⁺ from a dilute bath, whose free energy is +20 kJ/mol by ωB97M-V at 1 mol/L, from three waters round each. Its record lists a doubt.", "ωB97M-V": 133.7, "PBE0-D3(BJ)": 117.3, "r²SCAN-D4": 90.5, "LC-ωPBE-D3(BJ)": 147.8, "ωB97M-V in C-PCM": 153.5}, {"member": "SiH₂(OH)–GeH₃", "note": "Oxidation in several steps. Its zero leaves out the coming together of HSO₅⁻ and H₃O⁺ from a dilute bath, whose free energy is +20 kJ/mol by ωB97M-V at 1 mol/L, from three waters round each. Its record lists a doubt.", "ωB97M-V": 91.2, "PBE0-D3(BJ)": 76.9, "r²SCAN-D4": 62.1, "LC-ωPBE-D3(BJ)": 109.2, "ωB97M-V in C-PCM": 101.2}, {"member": "SiH(OH)₂–GeH₃", "note": "Oxidation in several steps. Its zero leaves out the coming together of HSO₅⁻ and H₃O⁺ from a dilute bath, whose free energy is +20 kJ/mol by ωB97M-V at 1 mol/L, from three waters round each.", "ωB97M-V": 79.7, "PBE0-D3(BJ)": 61.6, "r²SCAN-D4": 47.8, "LC-ωPBE-D3(BJ)": 94.7, "ωB97M-V in C-PCM": 85.7}, {"member": "Si(OH)₃–GeH₃", "note": "Oxidation in several steps. Its zero leaves out the coming together of HSO₅⁻ and H₃O⁺ from a dilute bath, whose free energy is +20 kJ/mol by ωB97M-V at 1 mol/L, from three waters round each.", "ωB97M-V": 84.2, "PBE0-D3(BJ)": 69.2, "r²SCAN-D4": 58.6, "LC-ωPBE-D3(BJ)": 97.9, "ωB97M-V in C-PCM": 97.8}], "agreement": {"margin": 4.0, "all methods": {"on_each_member's_sign": {"agree": 4, "disagree": 0}, "on_each_pair's_order": {"agree": 4, "disagree": 0, "too_close_to_tell": 2}}, "PBE0-D3(BJ) against ωB97M-V": {"on_each_member's_sign": {"agree": 4, "disagree": 0}, "on_each_pair's_order": {"agree": 6, "disagree": 0}, "mean_difference": -15.9, "mean_absolute_difference_as_percent_of_the_mean_size": 16.4, "mean_absolute_difference_in_changes_between_members_as_percent_of_their_mean_size": 7.6}, "r²SCAN-D4 against ωB97M-V": {"on_each_member's_sign": {"agree": 4, "disagree": 0}, "on_each_pair's_order": {"agree": 5, "disagree": 0, "too_close_to_tell": 1}, "mean_difference": -32.5, "mean_absolute_difference_as_percent_of_the_mean_size": 33.4, "mean_absolute_difference_in_changes_between_members_as_percent_of_their_mean_size": 32.9}, "LC-ωPBE-D3(BJ) against ωB97M-V": {"on_each_member's_sign": {"agree": 4, "disagree": 0}, "on_each_pair's_order": {"agree": 5, "disagree": 0, "too_close_to_tell": 1}, "mean_difference": 15.2, "mean_absolute_difference_as_percent_of_the_mean_size": 15.6, "mean_absolute_difference_in_changes_between_members_as_percent_of_their_mean_size": 8.2}, "ωB97M-V in C-PCM against ωB97M-V": {"on_each_member's_sign": {"agree": 4, "disagree": 0}, "on_each_pair's_order": {"agree": 5, "disagree": 0, "too_close_to_tell": 1}, "mean_difference": 12.4, "mean_absolute_difference_as_percent_of_the_mean_size": 12.7, "mean_absolute_difference_in_changes_between_members_as_percent_of_their_mean_size": 26.6}}}, {"quantity": "the path's highest free energy above the separate reactants at 25 °C, in kJ/mol", "methods_and_checks": ["Each cluster is a free molecule, whose name gives the bond that breaks after a dash, or as atoms 1 and 2 of its SMILES, and one step's rate isn't a film's etch rate. The functionals' values are def2-TZVPD single points by PySCF 2.15.1, in SMD water unless another continuum is named, on B3LYP-D4's structures, which a learned potential proposed, and with B3LYP-D4's vibrations. Any CCSD(T) is Psi4 1.11's DLPNO, with MP2's correction to the basis limit and ωB97M-V's solvation. The separate reactants are the cluster alone, and the etchant with its waters, each at 1 mol/L but for water, which is pure. Every method's barrier is along the path whose top is the lowest found by ωB97M-V, though it may start from a minimum beside that path, and every method's highest free energy is on that same path, which needn't be the lowest by the other methods. These calculations missed their check against measurements. ωB97M-V's barriers are 13 kJ/mol (17%) off on average for molecules in water, and order 49 of 53 clearly different pairs rightly, but its differences are about as far off as the measured ones are large. Against films' etch rates it's 27 kJ/mol (30%) off for Si, Ge and their compounds, and 44 (54%) too low for metals' oxides. It orders only 24 of 35 clear pairs of films rightly, and wrongly makes nitride faster than silica in dilute HF, and Ge slower than Si in H₂O₂.", "In our oxidations by peroxides, ωB97M-V is on average 14 kJ/mol (about 12% of the barrier) above CCSD(T) at 100 highest saddles whose O–O is over 1.7 Å, by up to 49, but on average level with it at 292 shorter ones. So a barrier with a long O–O is probably too high, and its choice between two mechanisms with unlike O–O lengths is unreliable.", "The products' complex is the lowest oxidised form that was found, which may lie further steps beyond the last saddle.", "The etchant's parts start together, and the cost of bringing them together from a dilute bath is left out."], "members": [{"member": "SiH₃–GeH₃", "ωB97M-V": 133.7, "PBE0-D3(BJ)": 117.3, "r²SCAN-D4": 90.5, "LC-ωPBE-D3(BJ)": 147.8, "ωB97M-V in C-PCM": 153.5}, {"member": "SiH₂(OH)–GeH₃", "ωB97M-V": 91.2, "PBE0-D3(BJ)": 76.9, "r²SCAN-D4": 62.1, "LC-ωPBE-D3(BJ)": 109.2, "ωB97M-V in C-PCM": 101.2}, {"member": "SiH(OH)₂–GeH₃", "ωB97M-V": 79.7, "PBE0-D3(BJ)": 61.6, "r²SCAN-D4": 47.8, "LC-ωPBE-D3(BJ)": 94.7, "ωB97M-V in C-PCM": 85.7}, {"member": "Si(OH)₃–GeH₃", "ωB97M-V": 84.2, "PBE0-D3(BJ)": 69.2, "r²SCAN-D4": 58.6, "LC-ωPBE-D3(BJ)": 97.9, "ωB97M-V in C-PCM": 97.8}], "agreement": {"margin": 4.0, "all methods": {"on_each_member's_sign": {"agree": 4, "disagree": 0}, "on_each_pair's_order": {"agree": 4, "disagree": 0, "too_close_to_tell": 2}}, "PBE0-D3(BJ) against ωB97M-V": {"on_each_member's_sign": {"agree": 4, "disagree": 0}, "on_each_pair's_order": {"agree": 6, "disagree": 0}, "mean_difference": -15.9, "mean_absolute_difference_as_percent_of_the_mean_size": 16.4, "mean_absolute_difference_in_changes_between_members_as_percent_of_their_mean_size": 7.6}, "r²SCAN-D4 against ωB97M-V": {"on_each_member's_sign": {"agree": 4, "disagree": 0}, "on_each_pair's_order": {"agree": 5, "disagree": 0, "too_close_to_tell": 1}, "mean_difference": -32.5, "mean_absolute_difference_as_percent_of_the_mean_size": 33.4, "mean_absolute_difference_in_changes_between_members_as_percent_of_their_mean_size": 32.9}, "LC-ωPBE-D3(BJ) against ωB97M-V": {"on_each_member's_sign": {"agree": 4, "disagree": 0}, "on_each_pair's_order": {"agree": 5, "disagree": 0, "too_close_to_tell": 1}, "mean_difference": 15.2, "mean_absolute_difference_as_percent_of_the_mean_size": 15.6, "mean_absolute_difference_in_changes_between_members_as_percent_of_their_mean_size": 8.2}, "ωB97M-V in C-PCM against ωB97M-V": {"on_each_member's_sign": {"agree": 4, "disagree": 0}, "on_each_pair's_order": {"agree": 5, "disagree": 0, "too_close_to_tell": 1}, "mean_difference": 12.4, "mean_absolute_difference_as_percent_of_the_mean_size": 12.7, "mean_absolute_difference_in_changes_between_members_as_percent_of_their_mean_size": 26.6}}}, {"quantity": "the free energy of the whole reaction with the neutral reagent, between separate molecules with no explicit water at 25 °C, in kJ/mol", "methods_and_checks": ["Each cluster is a free molecule, whose name gives the bond that breaks after a dash, or as atoms 1 and 2 of its SMILES, and one step's rate isn't a film's etch rate. The functionals' values are def2-TZVPD single points by PySCF 2.15.1, in SMD water unless another continuum is named, on B3LYP-D4's structures, which a learned potential proposed, and with B3LYP-D4's vibrations. Any CCSD(T) is Psi4 1.11's DLPNO, with MP2's correction to the basis limit and ωB97M-V's solvation. The separate reactants are the cluster alone, and the etchant with its waters, each at 1 mol/L but for water, which is pure.", "Against eight measured equilibria, ωB97M-V's net reactions are 28 kJ/mol (109%) too favourable for the four in which HF replaces a borate's OH, and 6 (47%) off on average for the rest."], "members": [{"member": "SiH₃–GeH₃", "ωB97M-V": -449.5, "PBE0-D3(BJ)": -427.8, "r²SCAN-D4": -431.1, "LC-ωPBE-D3(BJ)": -446.1, "CCSD(T)": -453.9, "ωB97M-V in C-PCM": -445.6}, {"member": "SiH₂(OH)–GeH₃", "ωB97M-V": -483.7, "PBE0-D3(BJ)": -461.8, "r²SCAN-D4": -465.8, "LC-ωPBE-D3(BJ)": -479.9, "CCSD(T)": -488.1, "ωB97M-V in C-PCM": -479.9}, {"member": "SiH(OH)₂–GeH₃", "ωB97M-V": -497.0, "PBE0-D3(BJ)": -475.6, "r²SCAN-D4": -480.7, "LC-ωPBE-D3(BJ)": -493.1, "CCSD(T)": -501.7, "ωB97M-V in C-PCM": -493.6}, {"member": "Si(OH)₃–GeH₃", "ωB97M-V": -492.0, "PBE0-D3(BJ)": -470.9, "r²SCAN-D4": -474.9, "LC-ωPBE-D3(BJ)": -489.1, "CCSD(T)": -497.0, "ωB97M-V in C-PCM": -488.3}], "agreement": {"margin": 4.0, "all methods": {"on_each_member's_sign": {"agree": 4, "disagree": 0}, "on_each_pair's_order": {"agree": 5, "disagree": 0, "too_close_to_tell": 1}}, "PBE0-D3(BJ) against ωB97M-V": {"on_each_member's_sign": {"agree": 4, "disagree": 0}, "on_each_pair's_order": {"agree": 6, "disagree": 0}, "mean_difference": 21.5, "mean_absolute_difference_as_percent_of_the_mean_size": 4.5, "mean_absolute_difference_in_changes_between_members_as_percent_of_their_mean_size": 1.8}, "r²SCAN-D4 against ωB97M-V": {"on_each_member's_sign": {"agree": 4, "disagree": 0}, "on_each_pair's_order": {"agree": 6, "disagree": 0}, "mean_difference": 17.4, "mean_absolute_difference_as_percent_of_the_mean_size": 3.6, "mean_absolute_difference_in_changes_between_members_as_percent_of_their_mean_size": 4.7}, "LC-ωPBE-D3(BJ) against ωB97M-V": {"on_each_member's_sign": {"agree": 4, "disagree": 0}, "on_each_pair's_order": {"agree": 5, "disagree": 0, "too_close_to_tell": 1}, "mean_difference": 3.5, "mean_absolute_difference_as_percent_of_the_mean_size": 0.7, "mean_absolute_difference_in_changes_between_members_as_percent_of_their_mean_size": 2.3}, "CCSD(T) against ωB97M-V": {"on_each_member's_sign": {"agree": 4, "disagree": 0}, "on_each_pair's_order": {"agree": 6, "disagree": 0}, "mean_difference": -4.62, "mean_absolute_difference_as_percent_of_the_mean_size": 1.0, "mean_absolute_difference_in_changes_between_members_as_percent_of_their_mean_size": 1.4}, "ωB97M-V in C-PCM against ωB97M-V": {"on_each_member's_sign": {"agree": 4, "disagree": 0}, "on_each_pair's_order": {"agree": 6, "disagree": 0}, "mean_difference": 3.7, "mean_absolute_difference_as_percent_of_the_mean_size": 0.8, "mean_absolute_difference_in_changes_between_members_as_percent_of_their_mean_size": 1.1}}}]}